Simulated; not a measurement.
{"formula": "Ru2CrGa", "space_group": "P4/mmm", "property": "plasma frequency and Fermi velocity", "method": {"name": "r²SCAN", "program": "The DFT code and BoltzTraP2 26.3.1", "known_error": "In our tests on 28 metals, its plasma frequencies missed the measured ones by 13% in the median and were mostly too high, most of all in the magnets Fe and FeSn, at 1.7 and 2.6 times the measured."}, "notes": ["BoltzTraP2 interpolated the bands from 7950 irreducible k-points. The sums over the Fermi surface are at 300 K, without spin–orbit coupling, averaged over magnetic domains. The plasma frequency is Drude's, unscreened. All electrons are taken to have one mean free path λ, which isn't calculated. Correlations that make electrons heavier are left out.", "These are the figures of the magnetic order that is given, and can change much with that order.", "The remaining notes are on the crystal's structure and ground state.", "r²SCAN puts the magnetic metals Cr, Fe and Co too low in energy beside many of their compounds, so one that has been made can seem unstable, most of all where that element is among its competing phases.", "r²SCAN can give a metal moments that are too large, or that the real one lacks, and can choose the wrong order."], "caution": "The crystal's structure or ground state is in some doubt; see the notes after the results.", "values": {"plasma_frequency_eV": 2.81, "rms_fermi_velocity_1e5_m_per_s": 3.19, "resistivity_times_mean_free_path_1e-16_ohm_m2": 24.6, "lowest_plasma_frequency_eV": 0.94, "highest_plasma_frequency_eV": 3.38, "resistivity_times_mean_free_path_along_best_axis_1e-16_ohm_m2": 17.3, "resistivity_times_mean_free_path_along_worst_axis_1e-16_ohm_m2": 166}, "structure": {"cell": {"a": 2.965, "c": 6.018}, "sites": [["Ru", "2g", 0, 0, 0.2458], ["Cr", "1c", 0.5, 0.5, 0], ["Ga", "1d", 0.5, 0.5, 0.5]], "relaxed_in": "r²SCAN", "starting_structure": "a calculated one from the Open Quantum Materials Database"}, "ground_state": {"method": "r²SCAN", "program": "dft", "energy_above_hull_meV_per_atom": 16, "magnetic_order": "antiferromagnetic", "kind_of_order_is_decided_in_this_method": false}, "notes_on_the_results": {"notes": ["The plasma frequency is 3.38 eV in the ab plane and 0.94 along c, with a root mean square of 2.81. On their own k-mesh, these sums have 0.39 states per eV and atom at the Fermi level.", "The resistivity times λ is 17.3 × 10⁻¹⁶ Ω m² in the ab plane and 166 along c, with a harmonic mean of 24.6.", "The remaining notes are on the crystal's structure and ground state.", "The crystal lies 16 meV per atom above another structure of this formula, one from the Materials Project in space group Fm-3m.", "The magnetic order is undecided, since the lowest states are too close to rank with confidence.", "In its magnetic order, a distortion shifts atoms by up to 0.02 Å, which is averaged out in the structure that is given."]}, "run_times": {"this_property": ["r²SCAN single point with band energies, 37 runs (16 atoms, 1,024 k-points, spin-polarised): from 69 s (bands at 73 k-points) to 2.0 min (bands at 320 k-points) on 16 vCPUs (AMD EPYC), summing to 58 min.", "BoltzTraP2, band interpolation and Boltzmann transport, 5 runs (16 atoms): from 7 s (26 bands, 73 irreducible k-points) to 77 s (26 bands, 2,865 irreducible k-points) on 4 vCPUs (AMD EPYC), summing to 1.9 min.", "BoltzTraP2, band interpolation and Boltzmann transport (16 atoms, 26 bands, 7,950 irreducible k-points): 7.7 min on 32 vCPUs (AMD EPYC).", "Together these used 20 vCPU-hours."]}}